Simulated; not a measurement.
{"formula": "FeOF3", "space_group": "P-1", "property": "band gap and magnetic moments under pressure", "method": {"name": "r²SCAN+U+rVV10 (U = 2.5 eV on Fe), from cells of slightly less and more volume with the shape and atoms relaxed, at 0 K", "program": "dft", "known_error": "In our tests of r²SCAN on nine mostly stiff crystals without moments, the gap's dE/d ln V was on average 1.0 eV from the measured one and its dE/dP 7 meV per GPa, though a soft crystal's error per GPa can be many times that, and those tests say nothing of a magnet's slopes."}, "notes": ["Its molecules, chains or layers are only weakly bound to one another, so the modulus, and any slope per GPa, is rough.", "The remaining notes are on the crystal's structure and ground state.", "In our tests on five chlorides and bromides, the gap in r²SCAN with a U was up to 1.5 eV too narrow. We have tested no fluoride, whose gap may be several eV too narrow.", "r²SCAN+U+rVV10 can choose the wrong magnetic order, or give one to a crystal that really has none."], "caution": "Some of these results are doubtful; see the notes after them.", "values": {"gap_slope_with_pressure_meV_per_GPa": 47.3, "gap_slope_with_log_volume_eV": -0.47, "least_direct_gap_slope_with_log_volume_eV": -0.5, "log_moment_slope_with_log_volume": 0.01, "hydrostatic_bulk_modulus_GPa": 9.9}, "structure": {"cell": {"a": 3.848, "b": 6.019, "c": 6.687, "alpha": 104.13, "beta": 90.23, "gamma": 90.03}, "sites": [["Fe", "2i", -0.0002, 0.2508, -0.0013], ["O", "2i", 0.496, 0.102, 0.536], ["F", "2i", 0.001, 0.0525, 0.1903], ["F", "2i", 0.0015, 0.5514, 0.1928], ["F", "2i", 0.5001, 0.7487, 0.9981]], "relaxed_in": "r²SCAN+U+rVV10 (U = 2.5 eV on Fe)", "starting_structure": "a calculated one from the Alexandria database"}, "ground_state": {"method": "r²SCAN+U+rVV10", "program": "dft", "energy_above_hull_meV_per_atom": 64, "band_gap_eV": 1.5, "magnetic_order": "antiferromagnetic"}, "notes_on_the_results": {"notes": ["With 2% less and more volume (steps of 0.02 in ln V), and the shape and atoms relaxed, in the same magnetic order, the pressure changes by +0.21 and −0.18 GPa, which is a bulk modulus of 9.9 GPa. Each 1% of volume changes a by 0.02%, b by 0.04% and c by 0.89%, and the angles too.", "The r²SCAN+U+rVV10 gap changes by +9 meV when squeezed and by −10 meV when stretched, so dE/d ln V is −0.47 eV and dE/dP is 47.3 meV per GPa.", "The least direct gap changes by +9 meV when squeezed and by −11 meV when stretched, so its dE/d ln V is −0.50 eV and its dE/dP is 50.4 meV per GPa.", "The integral of the spin density's size, which is 1.15 μB per atom, changes by −0.03% when squeezed and by +0.03% when stretched, so d ln m/d ln V is 0.01.", "A slope of under 1 eV in the volume is within the method's error, so even its sign is unsure.", "The remaining notes are on the crystal's structure and ground state.", "The crystal's structure is within 0.1 Å of space group P2/m.", "The crystal holds O₂ or O₃ units that are hardly reduced. They gain from oxygen's fitted energy without having reacted, so it looks more stable than it is."]}, "run_times": {"this_property": ["r²SCAN+U+rVV10 relaxation in a fixed cell, 9 runs (20 atoms, 144 k-points, spin-polarised): from 28 s (2 steps) to 53 s (4 steps) on 16 vCPUs (AMD EPYC), summing to 6.1 min.", "r²SCAN+U+rVV10 single point with band energies, 3 runs (20 atoms, 144 k-points, bands at 37 k-points, spin-polarised): 21 to 26 s each on 16 vCPUs (AMD EPYC), summing to 72 s.", "Together these used 1.9 vCPU-hours."]}}